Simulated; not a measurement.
{"formula": "Ba8Ag3Au", "space_group": "R-3m", "property": "Mössbauer parameters", "of": {"nucleus": "197Au"}, "method": {"name": "r²SCAN+rVV10", "program": "dft", "known_error": "Those of linear gold(I) were 11 to 38% too small, and those of square-planar gold(III) up to 1.9 mm/s off, most of all where the measured one is near zero. These runs use the DFT code's usual PAW data, as the ground state did."}, "notes": ["The hyperfine field rests on the calculated magnetic order, leaves out its orbital and dipolar parts, which can be as large, and isn't given as a value. It has hardly been tested at this nucleus, and may be several times off.", "Spin–orbit coupling is left out, which can move the gradients at and beside Au. In our tests it moved some heavy elements' by next to nothing, and Bi's in Bi₂Se₃ by over half.", "The gradients are those of the magnetic state, whose order, uneven filling of the orbitals or slight distortion can give a site a gradient or an asymmetry that the structure's symmetry forbids.", "The line was fitted to shifts from −1.47 to +2.45 mm/s, so one outside that range may be further off.", "The remaining notes are on the crystal's structure and ground state.", "r²SCAN+rVV10 can give a metal moments that are too large, or that the real one lacks, and can choose the wrong order."], "caution": "Some of these results are doubtful; see the notes after them.", "values": {"sites": {"Au": {"isomer_shift_mm_per_s": null, "quadrupole_splitting_mm_per_s": -0.07, "contact_hyperfine_field_T": null}}}, "structure": {"cell": {"a": 9.564, "c": 22.463}, "sites": [["Ba", "6c", 0, 0, 0.2486], ["Ba", "18h", 0.1635, 0.8365, 0.5809], ["Ag", "9d", 0.5, 0, 0.5], ["Au", "3b", 0, 0, 0.5]], "relaxed_in": "r²SCAN+rVV10", "starting_structure": "a calculated one from the Alexandria database"}, "ground_state": {"method": "r²SCAN+rVV10", "program": "dft", "energy_above_hull_meV_per_atom": 58, "magnetic_order": "ferromagnetic", "kind_of_order_is_decided_in_this_method": false}, "notes_on_the_results": {"notes": ["The parameters are for atoms at rest. Velocities are for the γ ray of 77.3 keV. The splitting has the sign of eQVzz, for the ground level's tabulated quadrupole moment Q of +547 mb (Stone, IAEA, INDC(NDS)-0833, 2021).", "At Au the isomer shift comes out as +8.71 mm/s.", "At Au, a coarser mesh of k-points changes the quadrupole splitting by 0.06 mm/s.", "So its gradient, in 10²¹ V/m², isn't given as a value: Vzz = −0.68 along c and η = 0.", "At Au the calculation gives a contact hyperfine field of −0.6 T, counted as positive along the crystal's net spin moment.", "The isomer shift is against a source in Pt, from the density at the nucleus by a straight line that is fitted to the measured shifts of 12 sites. It misses those by nearly a fifth of their range, so the shift isn't given as a value."]}, "run_times": {"this_property": ["r²SCAN+rVV10 single point with electric field gradients (12 atoms, 7×7×7 k-mesh, spin-polarised): 2.2 min on 16 vCPUs (Intel Xeon).", "r²SCAN+rVV10 single point with electric field gradients on a coarser k-mesh as a check (12 atoms, 196 k-points, spin-polarised): 3.8 min on 4 vCPUs (Intel Xeon).", "Together these used 51 vCPU-minutes."]}}